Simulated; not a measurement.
{"formula": "CeSeCl", "space_group": "P2_1/c", "property": "electric field gradients and quadrupole couplings", "method": {"name": "r²SCAN+rVV10", "program": "dft", "known_error": "In our tests on 74 crystals, none a known magnet or with a U, 83 quadrupole couplings lay typically 10% from the measured ones, but small ones can be far off, and in four salts with nearly degenerate d orbitals Fe's Mössbauer splittings were mostly 1.6 to 3 times too large."}, "notes": ["The gradients are for atoms at rest. Vzz is the tensor's principal value of largest size. A coupling is the size of eQVzz/h, for the isotope's tabulated quadrupole moment Q (Stone, IAEA, INDC(NDS)-0833, 2021).", "Spin–orbit coupling is left out, which can move the gradients at and beside Ce. In our tests it moved some heavy elements' by next to nothing, and Bi's in Bi₂Se₃ by over half.", "The gradients are those of the magnetic state, whose order, uneven filling of the orbitals or slight distortion can give a site a gradient or an asymmetry that the structure's symmetry forbids. Where it makes a site's atoms differ, the largest is given. An NQR line leaves out the hyperfine field of that order, which would split it.", "The remaining notes are on the crystal's structure and ground state.", "r²SCAN leaves the 4f electron of trivalent Ce at the Fermi level, which can make an insulator a metal. A partly filled 4f shell has several states in r²SCAN, and a calculation can end in one that is up to 0.1 eV per atom above the lowest.", "r²SCAN+rVV10 can choose the wrong magnetic order, or give one to a crystal that really has none."], "caution": "The crystal's structure or ground state is in some doubt; see the notes after the results.", "values": {"sites": {"Ce": {"Vzz_1e21_V_per_m2": null}, "Se": {"Vzz_1e21_V_per_m2": 1.4, "asymmetry": 0.62}, "Cl": {"Vzz_1e21_V_per_m2": -4.38, "asymmetry": 0.78, "Vzz_axis": "at 84° to its shortest bond (to Ce)", "isotope": "35Cl", "quadrupole_coupling_size_MHz": 8.65, "highest_NQR_line_MHz": 4.74}}}, "structure": {"cell": {"a": 7.021, "b": 7.069, "c": 7.304, "beta": 101.97}, "sites": [["Ce", "4e", 0.1998, 0.0488, 0.2947], ["Se", "4e", 0.0699, 0.7462, 0.5143], ["Cl", "4e", 0.4466, 0.186, 0.643]], "relaxed_in": "r²SCAN+rVV10", "starting_structure": "a calculated one, made by putting other elements into a structure from the Materials Project or the Crystallography Open Database and relaxing it with the learned potential PET-OMat"}, "ground_state": {"method": "r²SCAN+rVV10", "program": "dft", "energy_above_hull_meV_per_atom": 50, "magnetic_order": "ferromagnetic", "kind_of_order_is_decided_in_this_method": false}, "notes_on_the_results": {"notes": ["In 10²¹ V/m², Vzz comes out as +3.22 (asymmetry 0.47) at Ce. That isn't given as a value, since the f shell may be partly filled, and this calculation can't be relied on for which of its orbitals are filled.", "By Löwdin's projections, Cl's p orbital along the axis of Vzz holds 1.89 electrons, and the two across it 1.78 each on average. These counts move charge from anions to cations, so they compare only between sites with like neighbours, and to about 0.03 electron. In our tests an imbalance of under 0.2 electron followed the gradient poorly.", "The remaining notes are on the crystal's structure and ground state.", "The crystal lies 50 meV per atom above another structure of this formula, one built by analogy with a form of LaSeCl, in space group Pnma.", "The magnetic order is undecided, since the lowest states are too close to rank with confidence.", "Beside the open 4f shell of trivalent Ce, the gap in r²SCAN+rVV10 usually opens at the 4f levels, and one of this size was typically a third of HSE06's in our tests."]}, "run_times": {"this_property": ["r²SCAN+rVV10 single point with electric field gradients (12 atoms, 120 k-points, spin-polarised): 3.9 min on 16 vCPUs (AMD EPYC).", "r²SCAN+rVV10 single point (12 atoms, 120 k-points, spin-polarised): 5.5 min on 16 vCPUs (AMD EPYC).", "Together these used 2.5 vCPU-hours."]}}